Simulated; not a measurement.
{"formula": "MnTaMoO6", "space_group": "P4_2nm", "property": "Bader charges", "method": {"name": "r²SCAN+U (U = 1.7 eV on Mn and 2.7 eV on Mo), with Bader's analysis of the density", "program": "our DFT code", "known_error": "In our tests on over 100 crystals, our DFT code's and VASP's mean charges of an element differed by 0.01 e in the median, and by about 0.3 e at most, in perchlorates, where our DFT code's match a calculation with all the electrons."}, "notes": ["A Bader charge is not an oxidation state: in a salt it's usually smaller, and in an alloy it also counts how the atoms share the space.", "Our own script averages the atoms' charges, and gives any maximum of the density on a bond between two like atoms of a non-metal or metalloid to those atoms.", "The values leave out spin–orbit coupling.", "The remaining notes are on the crystal's structure and ground state.", "The gap in r²SCAN+U may be too narrow, but a U on Mo or W can also open a gap in a crystal that is really a metal.", "r²SCAN+U can choose the wrong magnetic order, or give one to a crystal that really has none."], "values": {"mean_charges_e": {"Mn": 1.63, "Ta": 3.03, "Mo": 2.67, "O": -1.22}, "mean_basin_volumes_Å3": {"Mn": 9.4, "Ta": 9.1, "Mo": 9.5, "O": 12.7}}, "structure": {"cell": {"a": 4.704, "c": 9.413}, "sites": [["Mn", "2a", 0, 0, 0], ["Ta", "2a", 0, 0, 0.3401], ["Mo", "2a", 0, 0, 0.6674], ["O", "4c", 0.1888, 0.1888, 0.4999], ["O", "4c", 0.2076, 0.2076, 0.8238], ["O", "4c", 0.2142, 0.2142, 0.1812]], "relaxed_in": "r²SCAN+U (U = 1.7 eV on Mn and 2.7 eV on Mo)", "starting_structure": "a calculated one from the Alexandria database"}, "ground_state": {"method": "r²SCAN+U", "program": "our DFT code", "energy_above_hull_meV_per_atom": 41, "magnetic_order": "antiferromagnetic"}, "run_times": {"this_property": ["Our DFT code, r²SCAN+U single point with Bader charges (36 atoms, 100 k-points, spin-polarised): 45 s on 16 vCPUs (AMD EPYC)."]}}